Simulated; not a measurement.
{"formula": "CeZr2N4", "space_group": "R-3m", "property": "refractive index and optical absorption", "method": {"name": "r²SCAN by independent particles, moved to HSE06's gap, without excitons, local fields, phonons or spin–orbit coupling", "program": "dft", "known_error": "In our tests on 54 crystals with direct gaps over 1.2 eV, it missed the refractive index measured below the gap by 3% on average, while Abbe numbers were about a quarter too high, and absorption near the edge was often only half the measured."}, "notes": ["r²SCAN misplaces the f levels of Ce, so the transitions from or to them are unreliable.", "The onsets share the error of HSE06's gap. In our three tests on gaps that end in an empty f level, HSE06 without spin–orbit coupling lay 0 to 1.1 eV above the measured optical gap.", "The remaining notes are on the crystal's structure and ground state.", "The gap in r²SCAN is typically 20 to 30% too narrow, by our tests."], "caution": "The crystal's structure or ground state is in some doubt; see the notes after the results.", "values": {"refractive_index_at_long_wavelengths": 2.95, "electronic_permittivity": 8.72, "refractive_index_at_589_nm": 3.25, "refractive_index_at_589_nm_by_polarisation": {"across c": 3.3, "along c": 3.14}, "birefringence_at_long_wavelengths": 0.145, "birefringence_at_589_nm": 0.153, "abbe_number": null, "onset_of_direct_absorption_at_1_per_μm_eV": 2.56, "onset_above_band_gap_eV": 0.37, "onset_of_direct_absorption_at_10_per_μm_eV": 2.78, "direct_absorption_at_589_nm_per_μm": 0, "efficiency_of_an_ideal_solar_cell_0.5_μm_thick_by_direct_absorption_percent": 10.8}, "structure": {"cell": {"a": 3.573, "c": 25.105}, "sites": [["Ce", "3a", 0, 0, 0], ["Zr", "6c", 0, 0, 0.2193], ["N", "6c", 0, 0, 0.1315], ["N", "6c", 0, 0, 0.3817]], "relaxed_in": "r²SCAN", "starting_structure": "a calculated one, made by putting other elements into a structure from the Materials Project or the Crystallography Open Database and relaxing it with the learned potential PET-OMat"}, "ground_state": {"method": "r²SCAN", "program": "dft", "energy_above_hull_meV_per_atom": 41, "magnetic_order": "none"}, "notes_on_the_results": {"notes": ["Every transition is moved up by 1.06 eV, which makes the least direct gap 2.25 eV, as in HSE06. The band gap in HSE06 is 2.19 eV, and without phonons nothing is absorbed between the two.", "The transition across r²SCAN's least direct gap, at Γ, is forbidden or nearly so: its Kane energy 2|p|²/m is under 0.01 eV. The first transition at that point whose mean Kane energy is 1 eV or more lies 1.39 eV higher.", "Direct absorption that is under 1 per μm, but can still matter in a thick piece, begins at the least direct gap of 2.25 eV.", "Some polarisation reaches 1 per μm at 2.46 eV, and at 2.66 eV all of them do, a spread of 0.19 eV. By axis, it is first reached at 2.66 eV across c and 2.46 eV along c.", "Up to 9 eV, the mean ε₂, smoothed by 0.1 eV, has peaks of 7.4 at 3.6 eV, 10 at 5.7 eV, 9.0 at 6.5 eV and 11 at 8.4 eV.", "The mean index rises by 0.4118 from 656 to 486 nm, for an Abbe number of 5.5, which doesn't count, since the crystal absorbs at or near those wavelengths.", "Sunlight (AM1.5G) offers 10.7 mA/cm² above the band gap of 2.19 eV, of which a film 500 nm thick on a mirror, with no reflection at its front, absorbs 6.2 by direct transitions. With only the radiative loss of a perfect absorber with that gap, a film's efficiency would be 10.8%.", "The remaining notes are on the crystal's structure and ground state.", "The crystal lies 41 meV per atom above another structure of this formula, one from Alexandria in space group Cmcm."]}, "run_times": {"this_property": ["HSE06 single point with band energies (7 atoms, 200 k-points, bands at 2 k-points): 26 s on 16 vCPUs (AMD EPYC).", "r²SCAN single point with independent-particle optics (7 atoms, 242 k-points, 121-point k-mesh for the optics, 71 bands, k·p interpolation between the k-points): 30 s on 4 vCPUs (Intel Xeon).", "r²SCAN single point with independent-particle optics (7 atoms, 242 k-points, 1 k-point for the optics, 32 empty bands): 14 s on 4 vCPUs (Intel Xeon).", "Together these used 9.9 vCPU-minutes."]}}